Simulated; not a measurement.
{"formula": "BaSrPt", "space_group": "P3m1", "property": "plasma frequency and Fermi velocity", "method": {"name": "r²SCAN+rVV10", "program": "The DFT code and BoltzTraP2 26.3.1", "known_error": "In our tests on 28 metals, its plasma frequencies missed the measured ones by 13% in the median and were mostly too high, most of all in the magnets Fe and FeSn, at 1.7 and 2.6 times the measured."}, "notes": ["BoltzTraP2 interpolated the bands from 1410 irreducible k-points. The sums over the Fermi surface are at 300 K, without spin–orbit coupling. The plasma frequency is Drude's, unscreened. All electrons are taken to have one mean free path λ, which isn't calculated. Correlations that make electrons heavier are left out."], "structure": {"cell": {"a": 4.439, "c": 7.279}, "sites": [["Ba", "1a", 0, 0, 0], ["Sr", "1b", "1/3", "2/3", 0.4538], ["Pt", "1c", "2/3", "1/3", 0.2338]], "relaxed_in": "r²SCAN+rVV10", "starting_structure": "a calculated one from the Alexandria database"}, "values": {"plasma_frequency_eV": 2.4, "rms_fermi_velocity_1e5_m_per_s": 4.93, "resistivity_times_mean_free_path_1e-16_ohm_m2": 43.5, "lowest_plasma_frequency_eV": 2.37, "highest_plasma_frequency_eV": 2.46, "resistivity_times_mean_free_path_along_best_axis_1e-16_ohm_m2": 41.8, "resistivity_times_mean_free_path_along_worst_axis_1e-16_ohm_m2": 44.4}, "ground_state": {"method": "r²SCAN+rVV10", "program": "dft", "energy_above_hull_meV_per_atom": 35, "magnetic_order": "none"}, "notes_on_the_results": {"notes": ["The plasma frequency is 2.37 eV in the ab plane and 2.46 along c, with a root mean square of 2.40. On their own k-mesh, these sums have 0.38 states per eV and atom at the Fermi level.", "The resistivity times λ is 44.4 × 10⁻¹⁶ Ω m² in the ab plane and 41.8 along c, with a harmonic mean of 43.5."]}, "run_times": {"this_property": ["r²SCAN+rVV10 single point with band energies, 5 runs (3 atoms, 450 k-points): from 13 s (bands at 82 k-points) to 31 s (bands at 320 k-points) on 4 vCPUs (AMD EPYC), summing to 2.1 min.", "r²SCAN+rVV10 single point with band energies, 2 runs (3 atoms, 450 k-points): 10 s (bands at 523 k-points) and 18 s (bands at 1,410 k-points) on 16 vCPUs (AMD EPYC).", "BoltzTraP2, band interpolation and Boltzmann transport, 4 runs (3 atoms, 2 bands): from 3 s (82 irreducible k-points) to 15 s (1,410 irreducible k-points) on 4 vCPUs (AMD EPYC), summing to 26 s.", "Together these used 18 vCPU-minutes."]}}